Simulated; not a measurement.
{"formula": "Co5(TeO3)4Cl2", "space_group": "C2/c", "property": "refractive index and optical absorption", "method": {"name": "r²SCAN+U+rVV10 by independent particles, moved to HSE06's gap, without excitons, local fields, phonons or spin–orbit coupling", "program": "dft", "known_error": "We have no test on magnets, and in our tests on 54 other crystals with direct gaps over 1.2 eV, it missed the refractive index measured below the gap by 3% on average."}, "notes": ["In a magnet one shift for all transitions is crude, and those within an ion's own shell, which colour many such crystals, are missing. Local fields would lower the index and the absorption most for light polarised perpendicular to its layers. In our tests on four layered semiconductors, that index less the one within the layers was 0.2 to 0.6 too high, so a large birefringence may be half the real one, and a small one many times too small or of the wrong sign. If p, d or f levels of Te form a band edge, spin–orbit coupling mixes them, which can brighten a weak or forbidden transition, though not one that parity forbids, and can shrink the spread between polarisations.", "The onsets share the error of HSE06's gap. In our tests on 44 magnetic insulators of 3d metals, HSE06 missed the measured gap, mostly an edge of absorption, by 0.7 eV on average, and was usually too wide.", "Coordinates of k are in the reciprocal axes of the conventional cell.", "The remaining notes are on the crystal's structure and ground state.", "In our tests on oxides, the gap in r²SCAN with a U missed measured ones by 0.5 eV on average, and was about as often too wide as too narrow.", "r²SCAN+U+rVV10 can choose the wrong magnetic order, or give one to a crystal that really has none."], "structure": {"cell": {"a": 19.379, "b": 5.252, "c": 16.305, "beta": 124.72}, "sites": [["Co", "4e", 0, 0.2317, 0.25], ["Co", "8f", 0.0076, 0.2216, 0.6168], ["Co", "8f", 0.0925, 0.2173, 0.4748], ["Te", "8f", 0.1307, 0.3143, 0.1424], ["Te", "8f", 0.1504, 0.294, 0.8777], ["Cl", "8f", 0.2422, 0.3217, 0.5979], ["O", "8f", 0.0432, 0.1621, 0.1453], ["O", "8f", 0.0658, 0.49, 0.3677], ["O", "8f", 0.0726, 0.3909, 0.5694], ["O", "8f", 0.0795, 0.0162, 0.8563], ["O", "8f", 0.1006, 0.1422, 0.0241], ["O", "8f", 0.1176, 0.3418, 0.7482]], "relaxed_in": "r²SCAN+U+rVV10 (U = 2.3 eV on Co)", "starting_structure": "a calculated one from the Materials Project"}, "values": {"refractive_index_at_long_wavelengths": 2.05, "electronic_permittivity": 4.22, "refractive_index_at_589_nm": 2.11, "refractive_index_at_589_nm_by_polarisation": {"at 52° from a": 2.03, "at 18° from c": 2.15, "along b": 2.16}, "birefringence_at_long_wavelengths": 0.11, "birefringence_at_589_nm": 0.128, "abbe_number": 24, "onset_of_direct_absorption_at_1_per_μm_eV": 4.12, "onset_above_band_gap_eV": 0.04, "onset_of_direct_absorption_at_10_per_μm_eV": 4.61, "direct_absorption_at_589_nm_per_μm": 0, "efficiency_of_an_ideal_solar_cell_0.5_μm_thick_by_direct_absorption_percent": 0.0}, "ground_state": {"method": "r²SCAN+U+rVV10", "program": "dft", "energy_above_hull_meV_per_atom": 4, "magnetic_order": "antiferromagnetic"}, "notes_on_the_results": {"notes": ["Every transition is moved up by 0.87 eV, which makes the least direct gap 4.08 eV, as in HSE06. That is also its band gap.", "The transition across r²SCAN+U+rVV10's least direct gap, at the zone-boundary point k = (1, 0, −0.5), is weak: its Kane energy 2|p|²/m is 0.13 eV, as a mean over polarisations. That is summed over the 2 transitions within about 0.03 eV of the lowest. The first transition at that point whose mean Kane energy is 1 eV or more lies 1.48 eV higher.", "Some polarisation reaches 1 per μm at 4.09 eV, and at 4.28 eV all of them do, a spread of 0.19 eV. The first polarisation lies along b and the last at 15° from a, 90° apart.", "Up to 11 eV, the mean ε₂, smoothed by 0.1 eV, has a peak of 5.5 at 6.5 eV."]}, "run_times": {"this_property": ["HSE06 single point with band energies (46 atoms, 10 k-points, bands at 6 k-points, spin-polarised): 3.0 min on 32 vCPUs (AMD EPYC).", "r²SCAN+U+rVV10 single point with independent-particle optics (46 atoms, 81 k-points, 428 bands, k·p interpolation between the k-points, spin-polarised): 11 min on 16 vCPUs (Intel Xeon).", "r²SCAN+U+rVV10 single point with independent-particle optics (46 atoms, 81 k-points, 1 k-point for the optics, 123 empty bands, spin-polarised): 15 min on 16 vCPUs (AMD EPYC).", "Together these used 8.5 vCPU-hours."]}}